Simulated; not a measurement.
{"formula": "BaEr2ZnO5", "space_group": "Pnma", "property": "relaxed structure and ground state", "method": {"name": "r²SCAN+D4", "program": "our DFT code", "in_general": "The crystal is relaxed with density functional theory in our DFT code, a plane-wave PAW code, using r²SCAN+D4, with spin. That is r²SCAN, a meta-GGA functional, with the D4 correction for dispersion forces. DFT starts from a learned potential's guess (PET-MAD or PET-OMat) where that lies near the starting structure, and from the starting structure too where the guess goes far. A few collinear magnetic orders are tried wherever a moment survives, and the relaxation keeps the starting symmetry unless such an order lowers it. All this is at 0 K, for perfectly ordered crystals, without zero-point energy, spin–orbit coupling or a Hubbard U. D4 adds an attraction between pairs of atoms, whose strength goes by their elements, their numbers of neighbours and their estimated charges, and a term for triples. For many elements the pairs' strength can change abruptly with the number of neighbours, which put steps of up to 40 meV per atom in the energies of their measured crystals as we scaled the cells. Such steps turned up with Be, Na, Mg, K, Ca, Cr, Mn, Fe, Co, Ni, Rb, Sr, Tc, Ru, Pd, In, Sn, Cs, Ba, Eu, Re, Os, Tl and Pb, though seldom with some of them. Smaller ones, of up to about 7 meV per atom, also turned up with some of the other elements, most often Mo and W.", "caveats": ["Holding 4f in the core leaves false steps in formation energy. Beyond La's own error against measurement, our sesquioxides in plain r²SCAN are bound too weakly by 0.4 eV for each Pr, 0.25 for Nd and 0.1 for Sm, and too strongly by up to 0.1 for Tb to Er and 0.2 for Tm.", "The steps are smaller in alloys. The energy above competing phases mostly cancels these steps. A frozen 4f shell overstates the lanthanides' contraction. In our r²SCAN tests against measured cells, insulators' volumes were typically 2% too large with Pr or Nd and 1 to 2% too small with Dy to Tm, against 0.5% too large with Y, La or Lu.", "Our PAW files hold the 4f electrons of Er in the core, as those of a trivalent ion, so its 4f moments and levels are left out unless a method treats that shell by name."]}, "notes": ["Er is calculated as trivalent, with its 4f electrons held in the core, so their moment and levels are left out. Its PAW file is pslibrary's, regenerated by Quantum ESPRESSO 7.5's atomic code with an added f projector that was set by agreement with VASP.", "Holding 4f in the core leaves false steps in formation energy. Beyond La's own error against measurement, our sesquioxides in plain r²SCAN are bound too weakly by 0.4 eV for each Pr, 0.25 for Nd and 0.1 for Sm, and too strongly by up to 0.1 for Tb to Er and 0.2 for Tm. Gd's and Lu's, with 4f in the valence, are 0.15 and 0.2 too weak on that scale. The steps are smaller in alloys. The energy above competing phases mostly cancels these steps. A frozen 4f shell overstates the lanthanides' contraction. In our r²SCAN tests against measured cells, insulators' volumes were typically 2% too large with Pr or Nd and 1 to 2% too small with Dy to Tm, against 0.5% too large with Y, La or Lu.", "The dispersion term of r²SCAN+D4 can change abruptly with an atom's number of neighbours. As we scaled measured crystals' cells, this put steps of up to 10 meV per atom in the energies of some with Ba. We didn't check this crystal or its elements' references for such a step. One could make its cell and energy wrong."], "values": {"volume_Å3_per_atom": 13.36, "density_g_per_cm3": 8.52, "band_gap_eV": 3.66, "least_direct_gap_eV": 3.66, "magnetic_order_without_4f_moments": "none"}, "structure": {"cell": {"a": 12.193, "b": 5.65, "c": 6.982}, "sites": [["Ba", "4c", 0.1005, 0.25, 0.0778], ["Er", "4c", 0.2078, 0.25, 0.6211], ["Er", "4c", 0.4255, 0.25, 0.901], ["Zn", "4c", 0.3491, 0.25, 0.3091], ["O", "4c", 0.3985, 0.25, 0.5772], ["O", "8d", 0.0656, 0.5014, 0.6649], ["O", "8d", 0.2246, 0.0002, 0.3607]], "relaxed_in": "r²SCAN+D4", "starting_structure": "a measured one from the Crystallography Open Database", "before_relaxation": {"space_group": "Pnma", "cell": {"a": 12.298, "b": 5.694, "c": 7.045}, "sites": [["Ba", "4c", 0.1011, 0.25, 0.0761], ["Er", "4c", 0.2076, 0.25, 0.6205], ["Er", "4c", 0.4256, 0.25, 0.9001], ["Zn", "4c", 0.3507, 0.25, 0.3073], ["O", "4c", 0.4003, 0.25, 0.5776], ["O", "8d", 0.0688, 0.505, 0.6744], ["O", "8d", 0.225, 0.003, 0.3607]]}}, "measured": ["Measured at an unlisted temperature: a = 12.298 Å, b = 5.694 Å and c = 7.045 Å (Kaduk et al., Journal of Research of the National Institute of Standards and Technology, 1999; COD 1521352). The relaxed volume is 2.5% smaller. In the measured cell, the relaxed fractional coordinates put every atom within 0.08 Å of its measured place."], "notes_on_the_results": {"notes": ["Relaxed BaEr₂ZnO₅: space group Pnma, 36 atoms in the primitive cell, 13.36 Å³ per atom, 8.52 g/cm³", "Neighbours: Ba has 11 O at 2.69 to 3.24 Å and 1 Zn at 3.17 Å. Er1 and Er2 have 7 O at 2.26 to 2.34 Å and 1 Zn at 2.78 to 3.00 Å. Zn has 5 O (1 at 1.97, 2 at 2.02 and 2 at 2.10 Å) and 2 Er at 2.78 and 3.00 Å [ZnO₅ square pyramid]. O1 has 1 Zn at 1.97 Å, 2 Er at 2.28 and 2.34 Å and 3 Ba (1 at 2.69 and 2 at 2.83 Å). O2 and O3 have 1 Zn at 2.02 to 2.10 Å, 3 Er at 2.26 to 2.34 Å and 2 Ba at 2.86 to 3.24 Å. The shortest Er–Er distance is 3.30 Å, Ba–Er 3.45 Å and Ba–Ba 3.89 Å.", "Formation energy: −3.274 eV per atom, from bcc Ba (space group Im-3m), hcp Er (space group P6_3/mmc), hcp Zn (space group P6_3/mmc) and O₂ molecules.", "Magnetism: no moments survive from a start with parallel spins. Er's 4f moment is left out, since its 4f electrons are held in the core.", "Band gap (r²SCAN+D4): 3.66 eV, direct, at Γ."]}, "run_times": {"this_calculation": ["The learned potential PET-OMat, first guess at the structure, which DFT may not use (36 atoms): 7 s on 4 vCPUs (Intel Xeon).", "Our DFT code, r²SCAN+D4 single point, 2 runs (36 atoms): 11 s (24 k-points, spin-polarised) and 44 s (80 k-points) on 16 vCPUs.", "Our DFT code, r²SCAN+D4 relaxation (36 atoms, 24 k-points, 6 steps): 52 s on 16 vCPUs (Intel Xeon).", "Our DFT code, r²SCAN+D4 single point with band energies (36 atoms, 24 k-points, bands at 60 k-points): 29 s on 16 vCPUs (Intel Xeon).", "Our DFT code, r²SCAN+D4 single point with band energies (36 atoms, 24 k-points, bands at 4 k-points): 25 s on 4 vCPUs (Intel Xeon).", "Together these used 38 vCPU-minutes."]}}